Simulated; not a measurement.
{"material": "amorphous SiO₂/largely crystalline HfO₂ with an oxide layer of 75% Al and 25% Ag", "family": "dipole layers between amorphous silica and largely crystalline hafnia", "design": {"dopant": "Al", "codopant": "Ag", "share": 25}, "added_cations_1e14_per_cm2": {"Ag": 1.81, "Al": 5.44}, "method": "Learned potentials made this structure. NEP89 quenched the two films, and PET-MAD relaxed them, and then, with every mass set to 25 u, melted the middle of the stack at 5000 K, held it at 3200 K for 4.5 ps, cooled it to 1400 K in 9 ps and then to 100 K, and relaxed it. r²SCAN at 500 eV (PAW, Γ point, dipole correction) then relaxed it for up to 12 steps, towards 0.12 eV/Å. Atoms tagged 0 stayed where the potentials put them, and those tagged 2 moved as one body. The undoped stacks' and crystalline oxides' values were calculated beforehand in the DFT code, with the same PAW files. A threshold shift is the vacuum step of a blank, which is the same stack with a layer of HfO₂, less this stack's.", "check_against_measurements": "This method missed its check: for six elements, differences between mean shifts were 0.32 V off, where 0.25 was allowed and predicting no change gives 0.44. That supports a large change's direction, and not its size. The other quantities are unchecked. No measured shift was compared for Ag. Measured with Al alone, in other stacks: +40 mV for each 10¹⁴/cm² (Suarez-Segovia et al., IEEE Electron Device Letters), and +0.12 V for 0.56 nm of its oxide (Zheng et al., IEEE Transactions on Electron Devices, 2022).", "limits": "There is no silicon channel, gate metal or fixed charge, and the layer was put at the interface by hand. The potentials have no explicit long-range electrostatics. PET-MAD's energies favour large dipoles more than r²SCAN's do, so it probably exaggerates differences between layers. The slab's free faces can set its gap. The melt's height is fixed by an assumed volume for each oxide, which the added thickness mostly repeats.", "note": "This is one small glass. Its step scatters from glass to glass by 0.6 to 1.2 V, depending on the layer, so only the mean of many is a prediction. A state's shares are as the DFT code divides it among the atoms, and another division would give other shares.", "zero_of_the_shifts": "The blank only adds HfO₂ to HfO₂, which should shift nothing, yet its vacuum step lies 0.26 ± 0.05 V from that of the stack with no layer, for an unknown cause. So the zero of these shifts is unsure by about that much, and those from the blank were mostly more negative than the measured ones.", "threshold_shift_of_all_cells_V": {"mean": -0.353, "standard_error": 0.078, "cells": 125, "mean_from_the_stack_with_no_layer": -0.095}, "r2SCAN": {"vacuum_step_hafnia_less_silica_eV": -1.118, "slab_gap_eV": 3.493, "highest_filled_state_shares": {"O": 0.43, "Si": 0.02, "Hf": 0.0, "Al": 0.0, "Ag": 0.55}, "lowest_empty_state_shares": {"O": 0.45, "Si": 0.07, "Hf": 0.0, "Al": 0.01, "Ag": 0.47}, "threshold_shift_V": -0.526, "largest_force_left_eV_per_angstrom": 0.083, "dopants": {"Ag": {"effective_coordination_number": 2.73, "oxygen_bond_angstrom": 2.369, "share_of_its_oxygens_on_Si": 1.0, "share_of_its_oxygens_on_Hf": 0.0}, "Al": {"effective_coordination_number": 4.04, "oxygen_bond_angstrom": 1.799, "share_of_its_oxygens_on_Si": 0.5, "share_of_its_oxygens_on_Hf": 0.55}}, "Si_O_Si_bridges": 39, "oxygens_on_one_Si": 18, "O_O_bonds": 0}, "structure_from_the_learned_potentials": {"cell_angstrom": [10.5, 10.5, 28.0], "elements": "O Si Si O O Si Si O O Si O O Si O O O O O Si O O O O O O O O O Si O O Si O O O Si Si O O O Si O O O Si O O Si O O Si Si Si O Si O O O O Si O O Si Si Si O Si Si O O O O O O Hf O Hf Hf O O O O Hf Hf O Hf O O O O O O Hf Hf O O Hf Hf O O Hf O O Hf Hf O O O O Hf Hf O O Hf O O Hf O O O O O Hf O O Hf O Hf O Hf O O O O Hf O O O Hf O O O O Hf O O O O Al O O O Al Ag O Al Al O Ag Al Al O", "tags": "011101000001011010001111010101010000000011110111101000111001010111011001112211222121221112221211221122122221111211211122121212111222221211221121111111111111111111", "positions_angstrom": [[0.079, 10.281, 7.42], [8.271, 3.02, 14.646], [7.442, 5.579, 9.982], [1.279, 3.475, 9.507], [1.404, 2.57, 7.216], [6.658, 3.688, 8.746], [5.028, 10.358, 6.784], [2.867, 2.865, 5.106], [10.083, 4.404, 7.439], [9.795, 4.608, 5.828], [2.537, 8.238, 8.188], [7.95, 4.005, 9.76], [1.362, 2.436, 5.594], [0.073, 8.464, 9.922], [5.886, 0.917, 11.427], [9.0, 10.304, 5.261], [6.635, 5.879, 11.319], [5.268, 10.115, 8.363], [1.043, 3.939, 8.016], [8.203, 4.44, 5.477], [8.51, 9.173, 8.697], [8.52, 6.763, 9.75], [0.713, 2.286, 11.623], [8.399, 7.192, 13.324], [4.459, 1.349, 6.48], [0.637, 10.301, 11.866], [0.972, 0.906, 5.204], [3.235, 6.713, 12.061], [0.024, 10.211, 5.782], [0.818, 6.686, 13.206], [4.045, 9.175, 6.251], [5.078, 2.273, 11.024], [6.815, 3.069, 7.26], [0.403, 8.743, 5.261], [2.076, 5.134, 7.621], [9.358, 0.05, 8.472], [3.682, 5.298, 7.843], [0.218, 3.483, 5.067], [10.279, 6.094, 5.378], [7.656, 1.917, 5.141], [2.776, 5.793, 10.759], [2.319, 8.894, 13.301], [8.396, 1.392, 14.696], [3.361, 2.052, 10.812], [0.621, 7.326, 6.001], [3.817, 5.486, 9.5], [5.184, 3.506, 12.053], [7.232, 8.012, 14.059], [8.066, 9.043, 11.17], [2.228, 7.192, 5.79], [1.0, 9.884, 13.403], [4.264, 2.882, 5.952], [7.805, 0.562, 6.006], [8.265, 0.832, 7.551], [10.198, 1.018, 11.338], [5.591, 2.78, 9.544], [6.388, 5.363, 8.681], [6.435, 10.212, 6.002], [4.238, 3.925, 7.209], [2.302, 7.259, 13.344], [4.31, 6.599, 7.089], [1.549, 6.499, 9.955], [3.308, 7.849, 6.799], [1.967, 2.992, 10.893], [1.104, 7.668, 8.918], [9.956, 0.84, 9.722], [7.058, 3.302, 5.689], [8.919, 8.322, 10.027], [7.682, 8.084, 15.607], [5.545, 3.432, 5.072], [0.199, 7.421, 7.586], [8.74, 1.083, 11.988], [9.84, 7.186, 19.175], [5.11, 4.65, 14.807], [4.211, 3.737, 21.407], [0.329, 3.74, 22.881], [5.348, 8.932, 18.416], [4.859, 6.582, 15.842], [5.626, 5.492, 20.924], [3.096, 5.487, 21.119], [2.771, 0.236, 22.929], [4.657, 8.352, 16.685], [6.874, 1.986, 22.507], [0.287, 5.296, 18.745], [8.348, 5.487, 21.119], [6.875, 8.985, 22.507], [7.679, 3.887, 13.437], [1.681, 0.206, 18.674], [6.723, 0.017, 16.518], [8.02, 7.235, 22.931], [5.58, 3.74, 22.879], [5.624, 1.99, 20.922], [6.113, 4.942, 12.997], [1.626, 8.984, 22.509], [10.27, 9.126, 14.07], [9.65, 0.243, 19.347], [1.625, 5.486, 22.51], [4.212, 7.237, 21.408], [7.354, 8.728, 18.391], [9.074, 5.313, 17.552], [1.625, 1.986, 22.507], [0.329, 0.24, 22.88], [1.706, 2.492, 16.793], [9.462, 3.737, 21.407], [9.461, 7.238, 21.407], [0.329, 7.241, 22.883], [0.374, 1.99, 20.924], [6.427, 6.325, 17.26], [9.683, 1.703, 17.236], [8.565, 7.308, 17.191], [5.316, 5.47, 18.762], [3.098, 8.986, 21.119], [2.786, 6.834, 14.928], [8.256, 3.442, 17.783], [8.021, 0.235, 22.93], [9.688, 3.593, 19.269], [8.262, 10.484, 17.754], [9.802, 3.479, 14.973], [2.77, 7.234, 22.932], [3.097, 1.988, 21.118], [4.692, 0.247, 19.103], [8.347, 8.987, 21.119], [0.336, 1.903, 15.541], [2.771, 3.736, 22.933], [1.65, 7.74, 17.725], [9.461, 0.238, 21.406], [6.712, 4.003, 18.794], [5.4, 2.119, 18.759], [7.335, 1.668, 18.474], [4.21, 0.237, 21.406], [5.579, 0.241, 22.88], [0.376, 5.491, 20.925], [8.347, 1.988, 21.117], [5.578, 7.24, 22.882], [0.592, 9.03, 18.758], [0.376, 8.99, 20.923], [3.942, 5.344, 17.247], [1.7, 3.681, 18.997], [6.876, 5.486, 22.509], [5.626, 8.99, 20.924], [4.264, 3.745, 19.337], [4.484, 2.771, 17.022], [8.021, 3.736, 22.932], [0.693, 1.877, 18.805], [10.234, 6.952, 15.777], [1.42, 5.164, 17.052], [2.412, 4.408, 11.529], [5.648, 1.717, 14.515], [1.452, 6.753, 16.276], [5.888, 7.027, 14.017], [1.261, 0.727, 14.284], [4.574, 7.297, 19.304], [2.769, 3.885, 17.5], [6.092, 8.051, 8.574], [6.951, 9.641, 13.586], [7.364, 10.489, 11.922], [6.807, 0.499, 14.861], [9.704, 9.127, 17.276], [3.595, 10.451, 9.726], [5.416, 3.058, 15.544], [9.973, 7.412, 14.066], [7.274, 3.378, 15.964]]}, "structure_after_r2SCAN": {"cell_angstrom": [10.5, 10.5, 28.0], "elements": "O Si Si O O Si Si O O Si O O Si O O O O O Si O O O O O O O O O Si O O Si O O O Si Si O O O Si O O O Si O O Si O O Si Si Si O Si O O O O Si O O Si Si Si O Si Si O O O O O O Hf O Hf Hf O O O O Hf Hf O Hf O O O O O O Hf Hf O O Hf Hf O O Hf O O Hf Hf O O O O Hf Hf O O Hf O O Hf O O O O O Hf O O Hf O Hf O Hf O O O O Hf O O O Hf O O O O Hf O O O O Al O O O Al Ag O Al Al O Ag Al Al O", "tags": "011101000001011010001111010101010000000011110111101000111001010111011001112211222121221112221211221122122221111211211122121212111222221211221121111111111111111111", "positions_angstrom": [[0.079, 10.281, 7.42], [8.471, 3.037, 14.513], [7.467, 5.582, 9.921], [1.298, 3.48, 9.507], [1.404, 2.57, 7.216], [6.652, 3.69, 8.734], [5.028, 10.358, 6.784], [2.867, 2.865, 5.106], [10.083, 4.404, 7.439], [9.795, 4.608, 5.828], [2.537, 8.238, 8.188], [7.939, 3.995, 9.753], [1.362, 2.436, 5.594], [0.081, 8.452, 9.914], [5.899, 0.901, 11.364], [9.0, 10.304, 5.261], [6.659, 5.944, 11.241], [5.268, 10.115, 8.363], [1.043, 3.939, 8.016], [8.203, 4.44, 5.477], [8.528, 9.16, 8.662], [8.568, 6.737, 9.668], [0.713, 2.305, 11.619], [8.559, 7.176, 13.204], [4.459, 1.349, 6.48], [0.697, 10.311, 11.795], [0.972, 0.906, 5.204], [3.388, 6.704, 11.99], [0.024, 10.211, 5.782], [0.979, 6.673, 13.104], [4.045, 9.175, 6.251], [5.101, 2.275, 11.003], [6.815, 3.069, 7.26], [0.403, 8.743, 5.261], [2.076, 5.134, 7.621], [9.358, 0.05, 8.472], [3.682, 5.298, 7.843], [0.218, 3.483, 5.067], [10.279, 6.094, 5.378], [7.656, 1.917, 5.141], [2.819, 5.789, 10.739], [2.448, 8.896, 13.174], [8.618, 1.41, 14.583], [3.377, 2.08, 10.827], [0.621, 7.326, 6.001], [3.845, 5.459, 9.486], [5.272, 3.514, 12.011], [7.401, 8.004, 13.954], [8.042, 9.006, 11.101], [2.228, 7.192, 5.79], [1.123, 9.87, 13.308], [4.264, 2.882, 5.952], [7.805, 0.562, 6.006], [8.265, 0.832, 7.551], [10.227, 1.016, 11.306], [5.572, 2.782, 9.509], [6.41, 5.367, 8.629], [6.435, 10.212, 6.002], [4.238, 3.925, 7.209], [2.454, 7.264, 13.255], [4.31, 6.599, 7.089], [1.586, 6.507, 9.957], [3.308, 7.849, 6.799], [1.976, 3.009, 10.899], [1.116, 7.663, 8.914], [9.984, 0.854, 9.693], [7.058, 3.302, 5.689], [8.933, 8.295, 9.981], [7.878, 8.052, 15.494], [5.545, 3.432, 5.072], [0.199, 7.421, 7.586], [8.756, 1.046, 11.924], [10.06, 7.141, 19.048], [5.299, 4.639, 14.708], [4.469, 3.675, 21.263], [0.587, 3.678, 22.738], [5.587, 8.883, 18.316], [5.06, 6.576, 15.749], [5.884, 5.43, 20.78], [3.355, 5.425, 20.975], [3.029, 0.174, 22.786], [4.869, 8.336, 16.587], [7.132, 1.924, 22.364], [0.533, 5.257, 18.606], [8.606, 5.426, 20.976], [7.133, 8.924, 22.364], [7.856, 3.901, 13.308], [1.909, 0.15, 18.519], [6.95, 0.014, 16.4], [8.278, 7.174, 22.787], [5.838, 3.678, 22.735], [5.882, 1.928, 20.778], [6.264, 4.939, 12.912], [1.884, 8.923, 22.365], [10.418, 9.094, 13.995], [9.897, 0.19, 19.196], [1.883, 5.424, 22.366], [4.47, 7.176, 21.265], [7.589, 8.702, 18.265], [9.298, 5.271, 17.445], [1.883, 1.924, 22.364], [0.588, 0.178, 22.737], [1.953, 2.47, 16.652], [9.721, 3.675, 21.264], [9.72, 7.177, 21.264], [0.587, 7.18, 22.74], [0.633, 1.929, 20.78], [6.645, 6.289, 17.129], [9.935, 1.658, 17.085], [8.776, 7.256, 17.071], [5.555, 5.41, 18.633], [3.356, 8.924, 20.976], [2.962, 6.832, 14.817], [8.499, 3.398, 17.653], [8.279, 0.174, 22.786], [9.944, 3.529, 19.117], [8.513, 10.436, 17.605], [9.996, 3.517, 14.855], [3.028, 7.172, 22.788], [3.355, 1.927, 20.974], [4.943, 0.199, 18.977], [8.605, 8.926, 20.975], [0.555, 1.948, 15.408], [3.029, 3.674, 22.789], [1.841, 7.64, 17.611], [9.719, 0.176, 21.262], [6.951, 3.944, 18.652], [5.665, 2.063, 18.621], [7.6, 1.619, 18.352], [4.468, 0.176, 21.263], [5.837, 0.18, 22.736], [0.634, 5.43, 20.781], [8.606, 1.926, 20.974], [5.837, 7.178, 22.739], [0.815, 8.976, 18.621], [0.634, 8.928, 20.78], [4.16, 5.315, 17.133], [1.951, 3.638, 18.876], [7.134, 5.424, 22.365], [5.884, 8.928, 20.781], [4.51, 3.686, 19.192], [4.726, 2.732, 16.895], [8.279, 3.674, 22.788], [0.942, 1.83, 18.666], [10.42, 6.89, 15.653], [1.638, 5.099, 16.901], [2.422, 4.424, 11.532], [5.882, 1.719, 14.376], [1.639, 6.692, 16.139], [6.053, 7.028, 13.918], [1.418, 0.708, 14.178], [4.813, 7.236, 19.172], [3.017, 3.842, 17.383], [6.114, 8.048, 8.52], [7.089, 9.628, 13.512], [7.375, 10.468, 11.838], [7.031, 0.509, 14.755], [9.936, 9.069, 17.131], [3.603, 10.561, 9.668], [5.64, 3.045, 15.419], [10.128, 7.381, 13.961], [7.483, 3.375, 15.84]]}, "run_times": ["melt and quench of 2 cells with the learned potential PET-MAD, 64 runs (162 atoms): 2,179 to 6,500 s each on 4 vCPUs (AMD EPYC, Intel Xeon).", "r²SCAN relaxation, 127 runs (162 atoms): 92 to 948 s each on 16 vCPUs (AMD EPYC, Intel Xeon).", "HSE06 single point, 4 runs (162 atoms): 328 to 1,134 s each on 16 vCPUs (AMD EPYC, Intel Xeon)."]}